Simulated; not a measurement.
{"formula": "Y3Mg3PtCuZn", "space_group": "P-6", "property": "optical response and colour of a metal", "method": {"name": "r²SCAN", "program": "dft", "known_error": "In our tests on 21 metals, its reflectance near 633 nm missed the measured one by 4 percentage points in the median, but by 19 to 28 in copper, TiN and AuAl₂, and in an earlier test by 38 in VN."}, "notes": ["The spectrum is that of independent particles, without local fields or spin–orbit coupling. The free electrons' damping isn't calculated, but taken as 0.1 eV. The transitions between bands are smeared by 0.1 eV, and their lifetimes, which would smooth peaks and dips, are left out.", "A reflectance is a flat surface's at normal incidence, and the colour is that of its mirror reflection in daylight. They and ε are means over polarisations. The film is free-standing and has that mean ε, and the sunlight is AM1.5G. The sphere is far smaller than the wavelength, and a value for a range is a mean over photon energy. The dip is the lowest clear local minimum from 390 to 750 nm, and its place is only rough.", "The lowest plasmon is taken as the first energy at which ε₁ rises through zero with an ε₂ under 2, or under 5 if that zero is sharp. The strongest peak of energy loss can lie far higher. Over 8 eV ε₁ often grazes zero, so the plasmon can be many eV wide, and another zero could have counted. Its energy hasn't been tested against measurement."], "values": {"unscreened_plasma_energy_of_free_electrons_eV": 3.76, "least_unscreened_plasma_energy_over_polarisations_eV": 3.24, "polarisation_of_plasmon_and_onset": "along c", "lowest_plasmon_eV": 12.44, "interband_onset_eV": null, "reflectance_percent": {"450 nm": 56, "550 nm": 63, "633 nm": 63, "650 nm": 63}, "permittivity_at_633_nm": {"ε1": -8.4, "ε2": 17}, "dip_in_reflectance": {"wavelength_nm": 580, "reflectance_percent": 61}, "interband_ε2": {"0.5 eV": 83, "0.75 eV": 50, "1 eV": 29, "1.25 eV": 24, "1.5 eV": 25, "2 eV": 16, "3 eV": 7.7, "5 eV": 6.2}, "plasmonic_quality_−ε1/ε2_at_633_nm": 0.49, "colour_CIELAB": {"L*": 83, "a*": -4, "b*": 5, "C*": 7}, "sunlight_absorbed_by_an_opaque_piece_percent": 35, "daylight_through_a_10_nm_film_percent": 27, "width_of_hyperbolic_range_eV": 0.0, "absorption_of_a_small_sphere_in_water_um2_per_um3": {"400 to 700 nm": 24, "700 to 1350 nm": 5.3}, "mean_interband_ε2_from_800_to_2500_nm": 38}, "structure": {"cell": {"a": 7.586, "c": 3.936}, "sites": [["Y", "3j", 0.3176, 0.0715, 0], ["Mg", "3k", 0.0901, 0.6635, 0.5], ["Pt", "1b", 0, 0, 0.5], ["Cu", "1c", "1/3", "2/3", 0], ["Zn", "1f", "2/3", "1/3", 0.5]], "relaxed_in": "r²SCAN", "starting_structure": "a calculated one from the Open Quantum Materials Database"}, "ground_state": {"method": "r²SCAN", "program": "dft", "energy_above_hull_meV_per_atom": 0, "magnetic_order": "none"}, "notes_on_the_results": {"notes": ["The free electrons' plasma energy is 3.76 eV (3.2 across c and 4.6 along c). The plasmon is given for light polarised along c, where the crystal conducts best. That polarisation's ε₁ first rises through zero at 4.48 eV, but with an ε₂ of 5.3 that is too damped to count as a plasmon. The lowest zero that is sharp, or has little loss, is the plasmon at 12.44 eV.", "Up to 8 eV, the mean ε₂ of the transitions between bands has a local peak of 7.0 at 4.8 eV. For light polarised along c, the ε₂ of the transitions between bands is already over 1 at 0.3 eV, the lowest energy that is looked at, so no onset is given. A clear window, in which it stays under 1 just above the plasmon, is looked for only where the plasmon lies under 5 eV.", "Between 0.5 and 5 eV, a small sphere of it in water absorbs with its most prominent peak at 3.96 eV, where its cross-section for each volume is 75 μm² per μm³ and ε is −1.5 + 4.6i for the polarisation that absorbs most. The sphere's plasmon needs ε₁ near −3.5 and a small ε₂.", "From 4.40 eV to 4.47 eV, ε₁ is negative for one polarisation and positive for another. But to count as hyperbolic it has to be larger in size than ε₂ in both, and no such range is 0.05 eV wide. Within that stretch it comes nearest at 4.46 eV, where ε is 0.08 + 5.5i across c and −0.07 + 5.3i along c."]}, "run_times": {"this_property": ["r²SCAN single point with independent-particle optics (9 atoms, 396 k-points, 134 bands, k·p interpolation between the k-points): 2.1 min on 4 vCPUs (AMD EPYC)."]}}